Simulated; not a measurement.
{"material": "amorphous Sn₇₇Zn₁₃Mg₁₀ oxide", "family": "amorphous oxide semiconductors", "design": {"base": "Sn", "second": "Zn", "second_percent": 13, "third": "Mg", "third_percent": 10, "fourth": null, "fourth_percent": 0}, "nominal_atomic_percent": {"Mg": 3.61, "O": 63.9, "Sn": 27.8, "Zn": 4.69}, "method": "One cell of this glass, which learned potentials quenched from the melt and DFT then relaxed. One cell's values scatter about the glass's. Springs kept the hot anions from pairing. So fast a quench leaves more disorder than a real glass has, and the composition may really crystallise or unmix. VASP then calculated the cells in r²SCAN+rVV10 at one k-point, without spin. A cell counts as relaxed if no force is over 0.15 eV/Å. A learned potential proposes how the ions follow a strain or a field, and directions in which it slides are pinned. That can leave one cell's modulus a fifth too high. The moduli are Voigt's averages, an upper bound. Neighbours are counted within 1.32 times the cation's usual distance to its three nearest anions, and their means are over the cations. The mean bond length averages each kind of bond's median. The formation energy is from the elements' crystals and molecules, whose runs had their own cutoff and k-meshes, with no correction. The electrons' responses are plain r²SCAN's. The spectrum is of independent electrons on a finer mesh, with the empty bands raised by HSE06's shift. Tauc's line is fitted where α is 30,000 to 200,000 per cm, and no gap is given where it ends well below the cells' lowest transitions. The index is at 633 nm, from ε∞ in a finite field, with that spectrum's dispersion.", "check_against_measurements": {"summary": "Against measurements on dense films and bulk glasses of oxides and oxynitrides, this method's mean error, and its root-mean-square error in a change, were: density 1% low and 5% (45 cases); Young's modulus 18% low and 21% (29 cases); index 1% high and 3% (34 cases); dielectric constant κ 3% low and 37% (76 cases); Tauc gap 13% low and 23% (31 cases, and 1 with no value). Over amorphous materials of all sorts, they were 1% high and 2% for 50 bond lengths, and 1% high and 13% for 53 coordination numbers. No formation energy or thermal conductivity was compared.", "properties": {"density": {"bar": "met", "least_change_taken_as_resolved": "12%"}, "Young's modulus": {"bar": "missed, with an error in a change of 21% (23% among films), against a bar of 11% and 64% for predicting no change", "least_change_taken_as_resolved": "26%"}, "refractive index": {"bar": "missed, with an error in a change of 4.1% among films, against a bar of 3.5% and 19% for predicting no change", "least_change_taken_as_resolved": "7%"}, "dielectric constant κ": {"bar": "missed, with an error in a change of 37% (45% among films), against a bar of 15% and 90% for predicting no change", "least_change_taken_as_resolved": "57%"}, "mean bond length": {"bar": "missed, with an error in a change of 2.7% among films, against a bar of 2% and 22% for predicting no change", "least_change_taken_as_resolved": "4%"}, "mean coordination number": {"bar": "missed, with an error in a change of 13% (15% among films), against a bar of 10% and 69% for predicting no change", "least_change_taken_as_resolved": "17%"}}}, "atoms_in_the_cell": {"Mg": 4, "O": 64, "Sn": 28, "Zn": 4}, "density_g_per_cm3": 6.361, "youngs_modulus_gpa": 133.13, "mean_coordination": 5.667, "mean_bond_length_angstrom": 2.06, "formation_energy_ev_per_atom": -1.836, "bulk_modulus_gpa": 130.571, "shear_modulus_gpa": 50.046, "failures": [], "structure_from_the_learned_potential": {"cubic_cell_side_angstrom": 10.718, "positions_angstrom": {"Mg": [[9.009, 1.968, 5.565], [4.396, 0.23, 9.984], [2.849, 2.813, 5.64], [1.939, 5.208, 7.658]], "O": [[1.052, 8.004, 8.836], [5.339, 6.679, 1.563], [3.071, 6.846, 0.665], [2.569, 1.613, 10.177], [8.94, 8.181, 7.079], [9.355, 2.686, 1.897], [3.013, 7.387, 3.227], [8.462, 2.843, 9.656], [7.943, 5.102, 0.873], [4.964, 1.441, 3.462], [4.48, 9.085, 0.206], [4.094, 1.214, 5.897], [4.149, 4.982, 4.017], [7.379, 1.695, 6.697], [4.828, 1.209, 0.866], [10.254, 5.603, 10.16], [4.983, 9.312, 2.995], [7.761, 1.025, 3.547], [5.697, 5.791, 7.137], [1.716, 5.163, 2.683], [10.466, 7.1, 1.526], [0.736, 10.712, 8.984], [5.099, 3.613, 6.029], [6.757, 7.663, 9.541], [10.423, 9.843, 3.392], [6.18, 10.493, 5.243], [10.26, 0.511, 0.716], [9.29, 8.389, 9.924], [6.452, 8.396, 6.907], [1.264, 2.694, 1.392], [9.721, 4.448, 3.741], [2.633, 0.131, 1.731], [0.171, 6.857, 4.704], [1.315, 1.468, 6.331], [5.192, 5.243, 9.79], [10.484, 1.683, 4.085], [7.132, 5.707, 3.331], [8.012, 5.819, 5.947], [8.659, 10.577, 8.818], [2.872, 3.382, 7.653], [3.768, 3.814, 1.12], [8.066, 8.41, 3.983], [0.428, 2.92, 9.208], [3.924, 7.712, 8.47], [5.877, 2.774, 9.037], [9.501, 3.498, 6.674], [7.636, 8.114, 1.287], [0.022, 5.662, 7.442], [6.635, 3.085, 1.474], [2.884, 6.371, 6.323], [6.227, 10.702, 9.424], [0.849, 9.359, 6.661], [9.357, 10.686, 5.907], [2.315, 10.131, 4.121], [3.644, 9.013, 6.141], [5.545, 7.11, 4.734], [2.077, 5.33, 9.596], [7.978, 5.281, 8.875], [7.778, 0.094, 1.099], [1.241, 4.346, 5.22], [2.479, 2.471, 3.735], [3.279, 0.025, 8.367], [1.588, 8.846, 0.623], [7.143, 3.354, 4.442]], "Sn": [[2.068, 6.117, 4.5], [0.739, 3.405, 3.255], [4.851, 7.191, 10.247], [1.169, 6.865, 10.58], [6.097, 5.11, 5.025], [9.433, 0.655, 2.536], [1.904, 1.639, 8.222], [8.876, 6.762, 0.371], [7.813, 9.387, 5.706], [3.344, 2.038, 2.01], [1.352, 0.071, 0.201], [7.567, 9.463, 10.301], [6.377, 1.136, 2.049], [4.665, 7.396, 6.535], [7.36, 1.421, 8.623], [8.031, 4.027, 2.664], [4.185, 10.32, 4.701], [9.957, 5.237, 5.624], [6.745, 4.073, 10.324], [6.462, 7.666, 2.967], [9.766, 4.279, 8.552], [5.913, 1.893, 5.343], [3.717, 5.533, 2.15], [2.485, 9.042, 7.823], [0.645, 10.691, 5.08], [3.261, 8.855, 1.861], [7.482, 6.809, 7.675], [10.166, 9.285, 8.22]], "Zn": [[4.764, 4.043, 7.97], [10.138, 2.421, 0.142], [10.064, 7.934, 3.279], [2.13, 3.7, 10.563]]}}, "structure_relaxed_by_dft": {"cubic_cell_side_angstrom": 10.71, "positions_angstrom": {"Mg": [[9.013, 1.963, 5.576], [4.383, 0.226, 9.972], [2.869, 2.826, 5.638], [1.934, 5.205, 7.637]], "O": [[1.04, 8.01, 8.833], [5.338, 6.668, 1.566], [3.066, 6.827, 0.665], [2.566, 1.617, 10.158], [8.948, 8.16, 7.065], [9.347, 2.683, 1.894], [3.004, 7.388, 3.22], [8.46, 2.831, 9.661], [7.944, 5.102, 0.88], [4.955, 1.436, 3.466], [4.476, 9.079, 0.218], [4.091, 1.214, 5.908], [4.154, 4.978, 4.016], [7.379, 1.699, 6.696], [4.816, 1.205, 0.862], [10.247, 5.601, 10.155], [4.992, 9.309, 2.995], [7.753, 1.012, 3.54], [5.695, 5.785, 7.139], [1.715, 5.162, 2.689], [10.468, 7.095, 1.534], [0.671, 0.039, 8.972], [5.089, 3.609, 6.026], [6.742, 7.657, 9.53], [10.42, 9.838, 3.394], [6.185, 10.489, 5.249], [10.264, 0.503, 0.726], [9.276, 8.382, 9.908], [6.455, 8.396, 6.908], [1.268, 2.703, 1.39], [9.719, 4.444, 3.741], [2.615, 0.135, 1.722], [0.172, 6.866, 4.709], [1.319, 1.474, 6.312], [5.192, 5.235, 9.792], [10.479, 1.687, 4.083], [7.129, 5.701, 3.329], [8.002, 5.81, 5.944], [8.631, 10.553, 8.784], [2.862, 3.382, 7.646], [3.776, 3.809, 1.12], [8.069, 8.402, 3.979], [0.432, 2.926, 9.199], [3.925, 7.697, 8.466], [5.876, 2.772, 9.033], [9.496, 3.5, 6.674], [7.622, 8.108, 1.284], [0.014, 5.67, 7.443], [6.634, 3.072, 1.474], [2.873, 6.4, 6.325], [6.211, 10.697, 9.42], [0.852, 9.354, 6.645], [9.359, 10.677, 5.908], [2.324, 10.108, 4.107], [3.661, 9.015, 6.137], [5.543, 7.105, 4.731], [2.076, 5.333, 9.57], [7.968, 5.267, 8.87], [7.77, 0.092, 1.082], [1.249, 4.355, 5.232], [2.476, 2.468, 3.738], [3.227, 10.702, 8.389], [1.594, 8.832, 0.608], [7.14, 3.343, 4.434]], "Sn": [[2.066, 6.126, 4.5], [0.742, 3.405, 3.255], [4.839, 7.181, 10.247], [1.172, 6.857, 10.566], [6.097, 5.101, 5.027], [9.428, 0.657, 2.533], [1.885, 1.64, 8.209], [8.878, 6.764, 0.38], [7.817, 9.382, 5.702], [3.338, 2.034, 2.006], [1.352, 0.057, 0.172], [7.549, 9.45, 10.288], [6.365, 1.119, 2.046], [4.677, 7.395, 6.533], [7.355, 1.42, 8.622], [8.027, 4.02, 2.665], [4.193, 10.323, 4.698], [9.951, 5.242, 5.621], [6.743, 4.07, 10.324], [6.46, 7.657, 2.966], [9.759, 4.278, 8.551], [5.913, 1.894, 5.344], [3.716, 5.522, 2.148], [2.483, 8.997, 7.794], [0.657, 10.688, 5.066], [3.254, 8.867, 1.874], [7.483, 6.802, 7.675], [10.156, 9.284, 8.204]], "Zn": [[4.754, 4.043, 7.977], [10.138, 2.414, 0.141], [10.059, 7.934, 3.282], [2.142, 3.701, 10.537]]}}, "run_times": ["melt and quench on the learned potential PET-MAD-S 1.6 (with VASP's single points, to correct its pressure), 6 runs (100 to 102 atoms): 2,803 to 5,811 s each on 16 vCPUs (AMD EPYC, Intel Xeon).", "r²SCAN+rVV10 relaxation in VASP, 6 runs (100 to 102 atoms): 715 to 992 s each on 16 vCPUs (AMD EPYC, Intel Xeon).", "r²SCAN response to a field in VASP, 4 runs (100 to 102 atoms): 2,662 to 3,398 s each on 16 vCPUs (AMD EPYC).", "r²SCAN+rVV10 force constants in VASP, 4 runs (100 to 102 atoms): 1,030 to 1,859 s each on 16 vCPUs (AMD EPYC, Intel Xeon).", "r²SCAN+rVV10 elastic constants in VASP, 6 runs (100 to 102 atoms): 1,833 to 2,959 s each on 16 vCPUs (AMD EPYC, Intel Xeon).", "HSE06 levels in VASP, 4 runs (100 to 102 atoms): 171 to 370 s each on 16 vCPUs (AMD EPYC, Intel Xeon).", "r²SCAN optical spectrum in VASP, 4 runs (100 to 102 atoms): 1,164 to 1,798 s each on 16 vCPUs (AMD EPYC, Intel Xeon)."]}